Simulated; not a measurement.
{"material": "amorphous Tb₀.₉B₀.₁O₁.₅ on 4H-SiC", "family": "amorphous insulators on GaN and silicon carbide", "design": {"channel": "4H-SiC", "host": "Tb", "guest": "B", "share": 0.1, "nitrogen": 0}, "what": "one cell of amorphous Tb₀.₉B₀.₁O₁.₅", "formula": "Tb36B4O60", "method": "Quenched from the melt with the learned potential PET-MAD, which also gave the vibrations, and relaxed with its cell in r²SCAN (our DFT code). The gap with vibrations is from one snapshot, so its difference from the gap at rest is noisy. A gap is at Γ. It passes over one filled level for every 20 anions, and up to as many empty ones that are spread over fewer than ten atoms. The optical permittivity is from r²SCAN in VASP.", "check_against_measurements": {"summary": "Barriers for holes were compared with 18 photoemission values from three groups, mostly of simple oxides on GaN. A change of insulator within one group's values was 0.63 eV off, against 1.03 eV for predicting no change, but among the metal oxides alone it was hardly better than predicting no change. Barriers for electrons failed the same check (1.6 eV off, no better than no change), and oxynitrides, the interface's own dipole and the other properties are unchecked.", "properties": {"barrier for holes": {"bar": "missed, with an error in a change of 0.63 eV, where 0.5 was allowed and predicting no change gives 1.03", "least_change_taken_as_resolved": "0.65 eV"}}, "failed": {"barrier for electrons": "an error in a change of 1.63 eV, against a bar of 0.50 and 1.60 for predicting no change"}}, "known_limit": "Against 12 measured cases on GaN and SiC, ten of this method's conduction edges were within about 0.8 eV, as often high as low. MgO's was about 3 eV too low, and that of an oxide of Al and Ti 1.5 eV too high. So a change in the barrier for electrons between insulators was no better than predicting none. Where our DFT code holds a lanthanide's 4f shell in the core, it uses pslibrary's PAW files with an added f projector. That projector was set by agreement with VASP, so a repeat in VASP isn't wholly independent.", "caveats": ["The learned potential treated Tb as Y. DFT has Tb with its 4f shell in the core, so the edges leave out any 4f levels.", "By our own rule, a cell is partly crystallised if its cations' strongest Bragg peak is over half a perfect crystal's. Glassy ones have 0.15 to 0.4 of it, and some lie between.", "The hybrid's gaps of these glasses can miss those of real films by about 2 eV either way. Silica's is 9.9 eV against a measured 8.9 (Afanas'ev and Stesmans, 2000), and MgO's barriers on GaN are 2.3 eV for holes and 0.1 for electrons, against a measured 1.2 and 2.8 (Supardan and colleagues, 2019)."], "quench_ps": 13.8, "partly_crystallised": false, "density_g_cm3": 7.526, "optical_permittivity_zz": 3.708, "gap_ev": {"r2scan": 4.032, "hse06": 5.027, "dielectric_dependent_pbe0": 5.939, "dielectric_dependent_pbe0_with_vibrations": 5.696}, "cations": {"B": {"anions_around": 3.25, "median_bond_angstrom": 1.392}, "Tb": {"anions_around": 6.25, "median_bond_angstrom": 2.298}}, "largest_force_left_ev_angstrom": 0.064, "structure_from_learned_potential": {"lattice_angstrom": [[11.366, 0.0, 0.0], [0.0, 11.366, 0.0], [0.0, 0.0, 11.366]], "sites_fractional": [["B", 0.1038, 0.6311, 0.5176], ["Tb", 0.2344, 0.5117, 0.7103], ["B", 0.9975, 0.316, 0.6238], ["Tb", 0.634, 0.3287, 0.0168], ["Tb", 0.8773, 0.5434, 0.5964], ["O", 0.7879, 0.3176, 0.9022], ["O", 0.7487, 0.0983, 0.7821], ["Tb", 0.0965, 0.2732, 0.8415], ["O", 0.4102, 0.6705, 0.3852], ["O", 0.4986, 0.9154, 0.3662], ["O", 0.243, 0.4018, 0.8644], ["O", 0.5606, 0.3948, 0.8477], ["O", 0.116, 0.5064, 0.1991], ["Tb", 0.6054, 0.0672, 0.4164], ["O", 0.7538, 0.034, 0.2803], ["O", 0.4292, 0.9571, 0.9046], ["O", 0.603, 0.173, 0.232], ["O", 0.2477, 0.1683, 0.7248], ["Tb", 0.6865, 0.2754, 0.7407], ["O", 0.5975, 0.4238, 0.359], ["Tb", 0.8082, 0.7825, 0.7423], ["O", 0.9498, 0.6426, 0.7623], ["B", 0.4529, 0.5352, 0.1133], ["O", 0.9978, 0.6877, 0.5144], ["Tb", 0.4936, 0.036, 0.0813], ["O", 0.1681, 0.887, 0.973], ["Tb", 0.0856, 0.7694, 0.8288], ["Tb", 0.582, 0.9974, 0.7683], ["O", 0.1917, 0.6774, 0.5874], ["O", 0.9061, 0.913, 0.0727], ["O", 0.7588, 0.1456, 0.0877], ["O", 0.9854, 0.0306, 0.4792], ["O", 0.9708, 0.2188, 0.6894], ["Tb", 0.3436, 0.8069, 0.5925], ["O", 0.8103, 0.2342, 0.2741], ["Tb", 0.7218, 0.5539, 0.2455], ["Tb", 0.4459, 0.2928, 0.2781], ["Tb", 0.3466, 0.7771, 0.9506], ["O", 0.3705, 0.8711, 0.1368], ["O", 0.9513, 0.3373, 0.5142], ["Tb", 0.4653, 0.5096, 0.479], ["O", 0.949, 0.8668, 0.3019], ["O", 0.0181, 0.4108, 0.9684], ["O", 0.3501, 0.1295, 0.1997], ["O", 0.6747, 0.7288, 0.3316], ["Tb", 0.1708, 0.5228, 0.01], ["Tb", 0.7835, 0.8496, 0.2094], ["Tb", 0.902, 0.2878, 0.0732], ["O", 0.4797, 0.9465, 0.6103], ["O", 0.7253, 0.1682, 0.5376], ["Tb", 0.0208, 0.4141, 0.3348], ["O", 0.4521, 0.1793, 0.4364], ["O", 0.2305, 0.6405, 0.8583], ["Tb", 0.7495, 0.3329, 0.4424], ["O", 0.7344, 0.6651, 0.6076], ["O", 0.3452, 0.5964, 0.1087], ["O", 0.9485, 0.9205, 0.7733], ["O", 0.2576, 0.1825, 0.9559], ["O", 0.1246, 0.0096, 0.2264], ["Tb", 0.6441, 0.7377, 0.9839], ["Tb", 0.3992, 0.2781, 0.8408], ["Tb", 0.6208, 0.785, 0.5109], ["O", 0.2527, 0.9509, 0.4887], ["O", 0.4628, 0.4155, 0.1096], ["O", 0.6106, 0.8784, 0.1178], ["O", 0.7196, 0.4235, 0.6187], ["Tb", 0.8653, 0.0569, 0.627], ["Tb", 0.1714, 0.1577, 0.1196], ["Tb", 0.0694, 0.8601, 0.4451], ["Tb", 0.2501, 0.0187, 0.8539], ["O", 0.0404, 0.2514, 0.2251], ["O", 0.0113, 0.1511, 0.9752], ["O", 0.7276, 0.9129, 0.6061], ["O", 0.1269, 0.5323, 0.4541], ["O", 0.7912, 0.6789, 0.1054], ["O", 0.253, 0.8576, 0.7505], ["O", 0.1829, 0.782, 0.3018], ["O", 0.7849, 0.4384, 0.1061], ["O", 0.7076, 0.8828, 0.8743], ["Tb", 0.8798, 0.5606, 0.9642], ["Tb", 0.302, 0.9597, 0.2992], ["B", 0.7295, 0.1487, 0.2139], ["Tb", 0.9488, 0.0778, 0.3033], ["O", 0.5233, 0.183, 0.9654], ["O", 0.7318, 0.6251, 0.8562], ["O", 0.5527, 0.6044, 0.1292], ["O", 0.405, 0.4546, 0.6578], ["O", 0.5048, 0.1722, 0.7121], ["O", 0.063, 0.4045, 0.678], ["Tb", 0.0669, 0.8324, 0.1355], ["Tb", 0.4979, 0.7667, 0.2419], ["O", 0.8514, 0.4945, 0.3788], ["Tb", 0.3634, 0.106, 0.5847], ["Tb", 0.2506, 0.5948, 0.3004], ["Tb", 0.5742, 0.5644, 0.749], ["Tb", 0.8558, 0.0265, 0.933], ["O", 0.4938, 0.6865, 0.8769], ["O", 0.4922, 0.6768, 0.6055], ["O", 0.3409, 0.4293, 0.3603], ["O", 0.0405, 0.6734, 0.0053]]}, "structure_after_r2scan": {"lattice_angstrom": [[11.524, 0.024, -0.039], [0.024, 11.417, -0.098], [-0.039, -0.098, 11.278]], "sites_fractional": [["B", 0.1008, 0.6318, 0.5204], ["Tb", 0.2335, 0.5082, 0.7059], ["B", 0.9947, 0.3169, 0.6255], ["Tb", 0.6381, 0.3211, 0.0176], ["Tb", 0.8729, 0.5456, 0.5938], ["O", 0.7902, 0.319, 0.9012], ["O", 0.7485, 0.0987, 0.7832], ["Tb", 0.1003, 0.2714, 0.8398], ["O", 0.4083, 0.675, 0.3926], ["O", 0.4961, 0.9187, 0.367], ["O", 0.2443, 0.401, 0.8632], ["O", 0.563, 0.3907, 0.8493], ["O", 0.1104, 0.5117, 0.2016], ["Tb", 0.6099, 0.0684, 0.4123], ["O", 0.7571, 0.0382, 0.2768], ["O", 0.424, 0.9572, 0.9068], ["O", 0.609, 0.1772, 0.2285], ["O", 0.2521, 0.1671, 0.7229], ["Tb", 0.687, 0.2757, 0.7375], ["O", 0.5973, 0.4255, 0.3542], ["Tb", 0.8047, 0.7855, 0.7415], ["O", 0.9446, 0.6436, 0.7584], ["B", 0.4534, 0.5305, 0.1128], ["O", 0.9948, 0.6838, 0.5065], ["Tb", 0.4907, 0.0333, 0.0831], ["O", 0.1612, 0.8894, 0.9714], ["Tb", 0.0844, 0.7664, 0.8241], ["Tb", 0.578, 0.005, 0.7799], ["O", 0.1806, 0.6853, 0.5951], ["O", 0.9035, 0.9127, 0.074], ["O", 0.7639, 0.147, 0.0847], ["O", 0.9882, 0.0324, 0.4799], ["O", 0.9683, 0.2204, 0.6897], ["Tb", 0.3435, 0.8035, 0.5922], ["O", 0.8145, 0.2367, 0.2716], ["Tb", 0.7198, 0.555, 0.2453], ["Tb", 0.4485, 0.2927, 0.2761], ["Tb", 0.3437, 0.7764, 0.9437], ["O", 0.3691, 0.8667, 0.1349], ["O", 0.9445, 0.3427, 0.5179], ["Tb", 0.469, 0.51, 0.4805], ["O", 0.9507, 0.8698, 0.3028], ["O", 0.0198, 0.4092, 0.967], ["O", 0.3513, 0.1263, 0.2018], ["O", 0.6716, 0.7312, 0.3315], ["Tb", 0.1691, 0.5231, 0.0095], ["Tb", 0.7829, 0.8499, 0.2124], ["Tb", 0.9057, 0.2895, 0.0746], ["O", 0.4774, 0.9434, 0.619], ["O", 0.7282, 0.1701, 0.5367], ["Tb", 0.0187, 0.4185, 0.3386], ["O", 0.4612, 0.184, 0.4365], ["O", 0.2268, 0.6368, 0.8575], ["Tb", 0.7472, 0.3341, 0.4393], ["O", 0.7315, 0.6675, 0.6041], ["O", 0.3454, 0.5888, 0.1143], ["O", 0.9469, 0.9204, 0.7697], ["O", 0.2629, 0.1835, 0.9575], ["O", 0.1246, 0.0101, 0.2254], ["Tb", 0.6421, 0.7383, 0.9845], ["Tb", 0.4012, 0.2778, 0.8413], ["Tb", 0.6146, 0.788, 0.5129], ["O", 0.2542, 0.9496, 0.4913], ["O", 0.4654, 0.4112, 0.1047], ["O", 0.6081, 0.8795, 0.1223], ["O", 0.7121, 0.4273, 0.6168], ["Tb", 0.8643, 0.0565, 0.627], ["Tb", 0.1723, 0.1585, 0.1214], ["Tb", 0.0701, 0.8594, 0.4491], ["Tb", 0.2472, 0.0177, 0.8532], ["O", 0.0438, 0.2537, 0.2296], ["O", 0.0162, 0.1508, 0.9757], ["O", 0.7271, 0.9154, 0.6016], ["O", 0.1329, 0.531, 0.4612], ["O", 0.7901, 0.6792, 0.1049], ["O", 0.2602, 0.8486, 0.7579], ["O", 0.1826, 0.7834, 0.3029], ["O", 0.7879, 0.4397, 0.1056], ["O", 0.7054, 0.8843, 0.8772], ["Tb", 0.8779, 0.5592, 0.9628], ["Tb", 0.2994, 0.9561, 0.2988], ["B", 0.7349, 0.1508, 0.2114], ["Tb", 0.9517, 0.0786, 0.303], ["O", 0.5329, 0.1707, 0.9559], ["O", 0.7312, 0.6266, 0.8543], ["O", 0.5513, 0.6008, 0.1288], ["O", 0.405, 0.4537, 0.6569], ["O", 0.5069, 0.1747, 0.7077], ["O", 0.0669, 0.4004, 0.6782], ["Tb", 0.0644, 0.8312, 0.1334], ["Tb", 0.495, 0.7646, 0.2421], ["O", 0.8488, 0.4962, 0.3799], ["Tb", 0.3689, 0.1041, 0.582], ["Tb", 0.2507, 0.5948, 0.3024], ["Tb", 0.5757, 0.5609, 0.7491], ["Tb", 0.8587, 0.0284, 0.9331], ["O", 0.4926, 0.6817, 0.8803], ["O", 0.4926, 0.6758, 0.6099], ["O", 0.3442, 0.4315, 0.359], ["O", 0.0385, 0.6727, 0.0008]]}, "run_times": ["r²SCAN and HSE06 on the channel's crystal in our DFT code (8 atoms): 8 s on 16 vCPUs (Intel Xeon).", "melt, quench and vibrations of the glass with PET-MAD, 6 runs (100 atoms): 2,449 to 4,213 s each on 4 vCPUs (AMD EPYC).", "r²SCAN relaxation of the glass in our DFT code, 6 runs (100 atoms): 281 to 670 s each on 16 vCPUs (Intel Xeon).", "levels of the glass in our DFT code, once with HSE06 and twice with dielectric-dependent PBE0, 6 runs (100 atoms): 306 to 444 s each on 16 vCPUs (Intel Xeon).", "melt and quench of the insulator on the channel with PET-MAD, 10 runs (275 atoms): 1,214 to 2,626 s each on 16 vCPUs (AMD EPYC).", "r²SCAN relaxation of the stack in our DFT code, 10 runs (371 atoms): 246 to 550 s each on 16 vCPUs (Intel Xeon)."]}